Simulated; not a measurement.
{"formula": "Y4PTeS2", "space_group": "P2/m", "property": "relaxed structure and formation energy", "method": {"name": "r²SCAN", "program": "dft", "known_error": "On compounds other than oxides and halides in our tests, it missed measured formation enthalpies by 0.06 eV per atom and volumes by 1.6% on average. Its competing phases and elements may have used any of our builds. Put on one zero, their energies agreed within 0.13 meV per atom in nine of ten, but about one magnetic run in fifty ended in another state."}, "notes": ["A learned potential took the relaxation's first steps, and DFT finished it. No distortion of lower symmetry was looked for, except any that an order of spins or orbitals brings, so the crystal may be unstable against one.", "The values with spin–orbit coupling rest on a further run, with no atom moved. All the others leave it out.", "The hull is built from a list of measured and predicted phases of these elements, in the same method. Most of those were relaxed by a learned potential and then loosely by DFT, which in a few left the potential's cell as it was.", "In our tests the cohesive energies of 22 transition metals missed by 0.4 eV per atom on average, and a compound carries its elements' errors in proportion.", "The states at the Fermi level are averaged over about 0.1 eV.", "A label such as Y1 counts that element's sites, in the structure's order.", "The formation energy is relative to hcp Y (ferromagnetic in r²SCAN, unlike the real metal; the moments lower that metal by about 40 meV per Y atom), black P (measured enthalpies usually start from red P or else from white P, which lies higher), trigonal Te and orthorhombic S₈.", "Our list of phases has no other structure of this formula, so none was compared."], "values": {"formation_energy_eV_per_atom": -1.989, "energy_above_hull_meV_per_atom": 60, "cohesive_energy_eV_per_atom": 5.49, "band_gap_eV": 0.0, "states_at_fermi_level_per_eV_per_atom": 0.36, "unenhanced_sommerfeld_coefficient_mJ_per_K2_per_mol_of_atoms": 0.84, "density_g_per_cm3": 5.08, "volume_Å3_per_atom": 23.62, "magnetic_order": "none", "formation_energy_with_spin_orbit_eV_per_atom": -1.987, "band_gap_with_spin_orbit_eV": 0.0, "states_at_fermi_level_with_spin_orbit_per_eV_per_atom": 0.36, "dimensions_of_bonding": 3, "is_polar": false, "nearest_neighbours_Å": {"Y–S": 2.71, "Y–P": 2.8, "Y–Te": 3.02}, "neighbours": {"Y1": "3 S (2 at 2.71 and 1 at 2.96 Å), 1 P at 2.80 Å, 2 Te at 3.04 Å and 1 Y at 3.62 Å [YS₃PTe₂ octahedron, angles 83 to 96°]", "Y2": "3 S (1 at 2.72 and 2 at 2.93 Å), 2 P at 2.81 Å and 1 Te at 3.02 Å [YS₃P₂Te octahedron, angles 85 to 93°]", "P": "6 Y (2 at 2.80 and 4 at 2.81 Å)", "Te": "6 Y (2 at 3.02 and 4 at 3.04 Å)", "S1": "6 Y (4 at 2.71 and 2 at 2.72 Å)", "S2": "6 Y (4 at 2.93 and 2 at 2.96 Å)"}, "lowest_mixture_of_other_formulas": [{"formula": "Y4PS3", "space_group": "I4/mmm", "share_of_atoms": 0.5, "formation_energy_eV_per_atom": -2.216, "structure_is_from": "Alexandria"}, {"formula": "Y2PTe", "space_group": "P6_3/mmc", "share_of_atoms": 0.25, "formation_energy_eV_per_atom": -1.819, "structure_is_by_analogy": true}, {"formula": "Y2TeS", "space_group": "P6_3/mmc", "share_of_atoms": 0.25, "formation_energy_eV_per_atom": -1.946, "structure_is_by_analogy": true}], "energy_above_that_mixture_meV_per_atom": 60}, "structure": {"cell": {"a": 6.961, "b": 4.027, "c": 7.135, "beta": 109.1}, "sites": [["Y", "2m", 0.2724, 0, 0.7845], ["Y", "2n", 0.253, 0.5, 0.2274], ["P", "1a", 0, 0, 0], ["Te", "1f", 0, 0.5, 0.5], ["S", "1e", 0.5, 0.5, 0], ["S", "1g", 0.5, 0, 0.5]], "relaxed_in": "r²SCAN", "before_relaxation": {"source": "a calculated one from the Alexandria database", "space_group": "P2/m", "cell": {"a": 6.973, "b": 4.026, "c": 7.159, "beta": 109.02}, "sites": [["Y", "2m", 0.2726, 0, 0.785], ["Y", "2n", 0.2531, 0.5, 0.2272], ["P", "1a", 0, 0, 0], ["Te", "1f", 0, 0.5, 0.5], ["S", "1e", 0.5, 0.5, 0], ["S", "1g", 0.5, 0, 0.5]]}}, "notes_on_the_results": {"notes": ["Through its 1 P, 2 Te and 3 S, Y1 shares edges with 12 Y, and corners with 6 Y (Y–S/P/Te–Y 180°). Through its 2 P, 1 Te and 3 S, Y2 shares edges with 12 Y, and corners with 6 Y (Y–S/P/Te–Y 180°).", "No lower state came from starting with parallel spins."]}, "run_times": {"relaxation_and_ground_state": ["The learned potential PET-MAD, first guess at the structure, which DFT may not use (8 atoms): 15 s on 4 vCPUs (AMD EPYC).", "r²SCAN single point, 4 runs (8 atoms): from 12 s (168 k-points, light settings) to 17 s (168 k-points, spin-polarised, light settings) on 4 vCPUs (AMD EPYC), summing to 59 s.", "r²SCAN single point (8 atoms, 432 k-points): 7 s on 16 vCPUs (AMD EPYC).", "r²SCAN relaxation, 2 runs (8 atoms): 11 s (224 k-points, 5 steps) and 16 s (432 k-points, 4 steps) on 16 vCPUs (AMD EPYC).", "r²SCAN single point with band energies (8 atoms, 240 k-points, bands at 298 k-points): 11 s on 16 vCPUs (AMD EPYC).", "r²SCAN single point with density of states (8 atoms, 96 k-points, 768-point k-mesh for the density of states): 7 s on 16 vCPUs (AMD EPYC).", "r²SCAN+SOC single point with density of states (8 atoms, 96 k-points, 768-point k-mesh for the density of states): 21 s on 16 vCPUs (AMD EPYC).", "Together these used 24 vCPU-minutes."]}}